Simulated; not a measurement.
{"material": "amorphous Al₆₄Sr₂₂Hf₇Si₇ oxide", "nominal_atomic_percent": {"Al": 26.02, "Hf": 2.85, "O": 59.35, "Si": 2.85, "Sr": 8.94}, "how_its_cells_were_made": "The learned potential PET-MAD-S 1.6 cooled 6 melts of about 100 atoms (starting temperature 3500 to 4000 K) at 76 to 88 K/ps, with its pressure corrected to DFT's, to 45% of their starting temperature, and then to 300 K in a few ps. VASP, in r²SCAN+rVV10 without spin, then relaxed each glass's atoms and volume at 0 K. Springs kept the hot anions from pairing. So fast a quench leaves more disorder than a real glass has, and the composition may really crystallise or unmix.", "cell": "Number 5 of 6. One cell's values scatter about the glass's.", "atoms_in_the_cell": {"Al": 26, "Hf": 3, "O": 58, "Si": 2, "Sr": 9}, "structure": {"method": "A learned potential's quench, last relaxed in r²SCAN+rVV10 by our DFT code.", "cubic_cell_side_angstrom": 10.844, "positions_angstrom": {"Al": [[5.03, 1.2, 6.51], [8.65, 7.15, 7.96], [10.82, 5.26, 8.72], [4.32, 0.47, 0.63], [10.8, 6.06, 5.81], [1.28, 2.1, 2.32], [1.69, 10.18, 7.84], [5.71, 5.57, 8.3], [7.79, 0.22, 8.81], [5.41, 2.42, 9.31], [7.8, 4.3, 1.99], [9.59, 3.18, 4.13], [10.42, 8.89, 6.36], [2.26, 4.79, 1.9], [6.7, 9.43, 6.64], [10.03, 9.44, 9.42], [0.71, 3.64, 6.52], [10.55, 6.83, 2.51], [4.12, 2.99, 1.81], [6.44, 2.57, 3.97], [5.26, 8.88, 1.8], [2.26, 1.08, 5.25], [10.41, 0.28, 3.97], [8.03, 1.02, 5.86], [10.6, 9.34, 1.65], [4.78, 0.39, 3.49]], "Hf": [[2.51, 6.89, 7.55], [10.34, 4.17, 0.93], [5.0, 6.08, 2.17]], "O": [[4.34, 7.62, 0.94], [8.52, 3.15, 0.83], [5.21, 3.49, 3.14], [4.39, 2.12, 10.78], [3.92, 1.19, 2.16], [10.37, 6.69, 4.24], [0.78, 5.75, 1.55], [0.23, 3.56, 8.19], [7.58, 10.27, 5.4], [9.82, 5.87, 7.39], [5.95, 4.04, 9.09], [9.18, 5.43, 2.08], [9.85, 10.73, 2.36], [6.78, 1.39, 9.64], [7.2, 6.45, 8.64], [10.3, 4.15, 5.38], [3.05, 5.96, 3.03], [1.53, 5.95, 9.08], [1.27, 0.92, 1.01], [8.99, 10.67, 10.03], [10.79, 9.8, 7.85], [9.37, 1.52, 4.78], [1.35, 3.46, 0.67], [0.85, 7.64, 6.38], [5.53, 6.15, 4.13], [9.52, 7.81, 9.36], [10.49, 9.66, 4.83], [2.51, 8.72, 8.43], [4.43, 9.56, 3.21], [9.43, 8.05, 1.76], [5.53, 5.31, 6.55], [3.69, 7.01, 5.84], [2.54, 3.25, 2.85], [5.67, 10.2, 0.68], [8.86, 8.13, 6.53], [6.52, 7.78, 2.22], [6.4, 1.01, 3.2], [6.52, 5.15, 1.28], [9.76, 5.02, 10.07], [1.54, 5.24, 6.38], [1.95, 2.57, 6.05], [1.65, 0.57, 9.15], [0.48, 9.57, 10.74], [7.91, 3.51, 3.6], [8.43, 1.22, 7.53], [6.5, 2.05, 5.7], [4.05, 1.17, 4.95], [2.1, 10.5, 6.21], [7.22, 9.47, 8.34], [6.23, 7.89, 5.99], [4.41, 2.07, 7.9], [1.23, 0.96, 3.79], [10.59, 2.95, 2.71], [5.26, 10.4, 6.97], [3.82, 4.59, 1.01], [1.01, 8.3, 2.27], [3.11, 10.18, 0.02], [4.26, 6.57, 8.59]], "Si": [[1.62, 10.81, 10.66], [5.29, 6.65, 5.64]], "Sr": [[8.34, 3.37, 8.88], [2.11, 7.5, 0.15], [4.92, 8.94, 9.18], [7.93, 6.93, 0.26], [7.86, 0.78, 1.16], [2.38, 3.05, 9.31], [2.31, 8.43, 4.27], [3.51, 4.36, 4.92], [8.12, 8.19, 4.08]]}}, "density": {"method": "The volume that VASP's r²SCAN+rVV10 gave after the learned potential's quench.", "known_error": "It was 4% from the measured density (root mean square) in 45 oxide glasses and dense films.", "g_per_cm3": 3.92}, "thermal_conductivity": {"method": "Calculated by the harmonic theory of Allen and Feldman, in r²SCAN+rVV10 without spin, by our plane-wave PAW DFT code. That relaxed the cell's atoms again at its volume, to 0.003 eV/Å, and found its force constants by perturbation theory, at 500 eV and Γ. They were interpolated to 4×4×4 wavevectors, with the long-ranged forces of the Born charges. A mode's diffusivity sums its couplings to the others by the heat flux, and we gave that sum's delta function a Gaussian's standard deviation of 1.3 meV, which is four spacings of the lower half of the modes. The modes have Bose–Einstein statistics, and the structure is frozen at every temperature. Anharmonicity, the long free paths of sound waves, any electrons' heat and a film's interfaces are left out.", "known_error": "It usually reads low, and it failed its check on films. For about 55 bulk oxide glasses at room temperature, it gave a median 0.8 of the measured value, and 0.65 to 1.1 for eight in ten. About a quarter of those were measured as diffusivities, which we multiplied by our own heat capacities. For 19 oxide and nitride films the median was 0.8 too, but that range was 0.5 to 1.6, and it predicted the changes between one laboratory's films no better than assuming none. In–Zn and In–Ga–Zn oxides read 0.45 to 0.75, and no oxide of Hf or Zr could be checked. Other temperatures are nearly unchecked, and the cold values can be much lower still, as Si₃N₄'s was at 100 K.", "at_300_k_w_per_m_k": 0.862, "along_x_y_and_z_at_300_k_w_per_m_k": [0.842, 0.904, 0.838], "by_temperature_w_per_m_k": {"100 K": 0.399, "150 K": 0.574, "200 K": 0.702, "250 K": 0.794, "300 K": 0.862, "400 K": 0.949, "500 K": 1.0, "600 K": 1.03}}, "dielectric_response": {"method": "Perturbation theory in r²SCAN+rVV10 by our DFT code, on a shifted 2×2×2 mesh, with the ions' part from the harmonic modes at Γ. One soft mode can dominate that part in a cell.", "known_error": "These weren't themselves checked against measurements. In 356 oxide cells both constants were a median 2% above those of a method in VASP, whose static constant erred by about 25% against measured oxides. That one was 1.6 to 1.8 times too high for five of nine films with much La or Zr, and only 0.4 to 0.6 of the four highest measured constants, those of Nb₂O₅, SrTa₂O₆, LaLuO₃ and a bismuth borate.", "electronic_dielectric_constant": 2.87, "static_dielectric_constant": 9.91, "mean_born_charges_e": {"Al": 2.62, "Hf": 4.3, "O": -1.89, "Si": 3.12, "Sr": 2.47}}, "run_times": ["r²SCAN+rVV10 relaxation, perturbation theory with a field and Allen–Feldman sums in our DFT code (98 atoms): 356 s on 16 vCPUs (AMD EPYC)."]}